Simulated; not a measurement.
{"formula": "LaYGeSe", "space_group": "R3m", "property": "band gap", "method": {"name": "HSE06, without phonons or spin–orbit coupling", "program": "dft", "known_error": "In our tests HSE06 closed several narrow gaps, of up to 0.3 eV, and an optical one of 0.75 eV. A zero can also be false where the real crystal has a lower symmetry."}, "notes": ["The calculation keeps the crystal's symmetry, so it could miss a gap that needs orbitals or charges to order, or atoms to pair."], "values": {"band_gap_eV": 0.0}, "structure": {"cell": {"a": 4.247, "c": 20.916}, "sites": [["La", "3a", 0, 0, 0], ["Y", "3a", 0, 0, 0.4917], ["Ge", "3a", 0, 0, 0.7496], ["Se", "3a", 0, 0, 0.2404]], "relaxed_in": "r²SCAN+rVV10", "starting_structure": "a calculated one from the Alexandria database"}, "ground_state": {"method": "r²SCAN+rVV10", "program": "dft", "energy_above_hull_meV_per_atom": 39, "band_gap_eV": 0.0, "magnetic_order": "none"}, "notes_on_the_results": {"notes": ["The valence and conduction bands overlap, by at least 0.55 eV."]}, "run_times": {"this_property": ["HSE06 single point with band energies (4 atoms, 196 k-points, bands at 3 k-points): 27 s on 16 vCPUs (AMD EPYC)."]}}